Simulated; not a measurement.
{"film": "Ir", "face": "Ir(111)", "precursor": "Ir(C2H4)2(acac)", "co_reactants": ["NH3", "H2"], "abbreviations": {"Hacac": "acetylacetone (enol), C5H8O2", "acac": "acetylacetonate, C5H7O2"}, "about": "A calculated cycle of thermal atomic layer deposition (ALD), in growth on one face of the film itself, so it says nothing of nucleation on another material. Its values are calculated, and use a measurement only where they say so. The precursor and the process may never have been tried, and volatility wasn't calculated. * marks an adsorbed species, (g) a gas and (s) a solid. Formulas show which atoms are joined, and no multiple bonds.", "caveat": "In rev-vdW-DF2's tests of this slab with Cl, CO and an adatom, a finer k-mesh than the energies' moved an energy of adsorption by up to 0.02 eV (1.0%), a wider cell (where the site was the same) by 0.05 eV (2.3%), and more held layers by 0.06 eV (2.9%), where the percentages are of those energies' mean size.", "series": ["Thermal ALD on Ir(111) with NH3 and then H2, in which the metal's precursor changes", "Thermal ALD on Ir(111) from Ir(C2H4)2(acac), in which the co-reactant changes", "Thermal ALD from Ir(C2H4)2(acac) and NH3 and then H2, in which the film or its face changes"], "conditions": "Ir(C2H4)2(acac) at 10 Pa for 2 s, then NH3 at 100 Pa for 10 s, then H2 at 100 Pa for 10 s, each followed by 5 s in vacuum.", "method": {"slab": "The slab was cut from the crystal at rev-vdW-DF2's lattice (a = 3.859 Å), and is 11.1 Å thick, with its lowest 67% of atoms held.", "dft": "Plane-wave PAW DFT in our DFT code. Each adsorbed fragment and each step was calculated alone on a slab about 11 to 14 Å wide. Learned potentials proposed poses and paths, and rev-vdW-DF2 gave the structures and the adsorbates' harmonic vibrations. r²SCAN+rVV10, optB88-vdW and RPBE are single points on those. optB88-vdW is close kin to rev-vdW-DF2, so their agreement shows little. RPBE has no dispersion, and can leave a molecule unbound on those structures, which acts as a false barrier to its landing, so its kinetics means little for bulky precursors.", "network": "The steps were listed by rule: the loss of each ligand, the scissions of small fragments, chosen transfers of H and of ligands, and the ways to volatile products. A step outside that list may be faster. A metal complex or silane that any of our cycles doses is taken only in the pose in which it lands, even where a step makes it on the face. Some have a form that is lower by 0.2 to about 2 eV, so such a step can be far too slow. A larger ligand breaks down only by the one or two routes that a rough search with the learned potential PET-MAD found easiest, and takes H in one order. That choice matters: for one Ru precursor, adding other cycles' carbon fragments cut the growth 7 to 600 times, and the precursor's own deposition thousands of times.", "rates": "Harmonic transition-state theory, on the adsorbates' own modes less a saddle's lowest, with those under 50 cm⁻¹ raised to that, and ideal gases with their full entropy. There's no tunnelling, and equivalent paths count once. Diffusion and a molecule's landing in its adsorbed state are assumed to have no barrier. An atom joins or leaves a solid, with no barrier, as a bare adatom. On a flat face a lone one usually lies well above the solid, so the last ligand may leave more easily at a real step or island. A metal atom can also do so with one of the face's O, as at a kink, and in a further run with one halogen. Either can give etching, which may or may not be real. Where DFT's layers of a compound film's own elements, or of Al or Zn, gather into islands, atoms also pass straight between those and the solids, which can speed etching as well as growth, though a step's values are a lone adatom's. Other atoms first have to leave theirs.", "simulation": "Our own mean-field rate equations, with 15 sites a nm² and nothing fitted to measurements, ran from the clean face for up to 100 cycles. Residues can go on building up for thousands, so even a growth that isn't marked as still changing may later fall, or stop. By-products never return, one with a metal, Si or B but no C or H leaves no faster than its vapour pressure in that functional allows (where it isn't also a reactant, and the calculated solids and 100 Pa of O2 can make it up; RPBE's is often many powers of ten above the others', and can give false etching), and the face keeps its structure. In a cycle, residues stay on top and block the face, and a solid that their chemical potentials favour is only noted. The precursor was also run by itself, on the steps that all its cycles on this face share, and once more with its metal's carbides, nitrides, oxides and phosphides free to grow and one atomic layer of the film within reach. Any carbon of its own can also become graphite, with no barrier, in a third such run, and in no other. In those three its own O, and its N except on a nitride, are crowded as its other fragments are. No other solid has a surface of its own, so the model can miss the growth of an oxide that ends a real window. The cycles ended sooner only where they repeated exactly, or were very slow to integrate. Any others are marked as still changing if their deposit varied by over 5% plus 0.005 atoms a nm² in the last 30, unless they swing. A swing's mean can depend on the time steps. Bare foreign adatoms that are under 1e-20 a site name no solid, unless the face also holds islands of them, or bare carbon chains.", "crowding": "A fragment's binding weakens as in DFT's layers of it, or of one with the same two or more atoms other than H, and steeply beyond the densest, which a small cell can make too sharp for a large ligand. Any other, and NH3, is raised by the layer's spreading pressure times its van der Waals footprint, and if it's volatile by at most its binding. Any attraction in DFT's layers is left out, unless single atoms gather into islands. A gas with a calculated vapour pressure counts as volatile above 1e-4 Pa, a sharp switch that can itself start or stop the growth. Only this cycle's own layers lend their curves, so another cycle on this face may crowd the same fragment differently. A molecule that may lie on top of the layer takes almost no room, so one that evaporates slowly can pile up past a layer. A metal complex's saddle is raised as its reactants are, and any other by the mean of its two sides. There are no hydrogen bonds between unlike species, so NH3 and H2O are hindered too much. In 5678 of our rev-vdW-DF2 calculations of a fragment or a saddle in a layer of another, made after this rule was chosen, the mean rise was 0.52 eV, and 0.80 eV by this rule, whose mean error was 0.50 eV (77% of the rises' mean size). 40% of those layers were of O, CO, Cl or F, and 75% on pure metals. A full layer can jam, since a step's products need their whole size in it, which can give a false lack of growth. Growth can be very sensitive to those sizes: making one residue 7% smaller cut one cycle's a hundredfold, and giving fragments that differ only in H their own sizes, in place of one, moved some onsets by over 200 K, in several functionals alike. The model also assumes that H crowds only H, that bare metal atoms crowd only each other, that a co-reactant's own O, N, halogen, Si, B, Al or Zn species crowd only each other (but for O beside a halide or oxide precursor), and that all the rest crowd each other. In DFT's layers those groups do crowd each other. The assumption stands in for a real layer's defects and for reactions on top of it, so the groups' amounts can add up to more than a real face holds. One further run has a single group. Where a layer was calculated in two cells, and its lone fragment binds more strongly in the wider one than in the narrower, that gain is left out, as is any smaller repulsion."}, "checks_against_measurements": ["This model missed our pass mark against published processes (70% of each outcome right, and temperatures within 50 K, better than guessing their median and 75% in order). So did an earlier version, whose cases guided its changes. It ran at its own doses, on flat faces, and is fitted to no case, but wasn't built blind to any. Growth counted, self-limited or not, at any temperature that the paper tried, unless one foreign solid stayed favoured. The figures are rev-vdW-DF2's. Its new cases are too few for a pass. Of 6 processes that grew the metal, it grew it in 3, but all of those are just old cases with one more dose. In 6 that grew an oxide or a nitride, it grew no metal, but nothing else either. For 7 precursors, its temperatures of decomposition were a mean 219 K from the published ones (42% of the absolute temperature; +162 K with its sign), or 120 K (23%; +40 K) if their carbon can become graphite, against 85 K for guessing their median. Many of the published ones are only upper bounds, and one is disputed. On the old cases, which are no test of the changes, it grew the metal in 19 of the 24 that did (RPBE in 4, and rev-vdW-DF2 in 2 if every adsorbate crowds every other), and wrongly in 3 of the 11 that didn't. It was off by 78 K (16%; +58 K) in 18 lowest reported temperatures of growth, against 47 K for guessing, and by 267 K (50%; +255 K) in 8 of decomposition, or 126 K (24%; +37 K) with graphite, against 86 K. Temperatures outside 50 to 650 °C count as those ends, and without graphite 9 of the 15 precursors didn't decompose below 650 °C. Most of the processes that grew the metal burn the ligands of Ru, Rh or Ir, and none confirms the model's growth from a chloride, or of a silicide or an aluminide.", "Against the tabulated enthalpies of 26 whole reactions of 12 precursors (halides, carbonyls and RuO₄), for each molecule of precursor, the mean absolute error was 1.57 eV (47% of the mean size) in rev-vdW-DF2, 1.59 (47%) in r²SCAN+rVV10, 1.94 (57%) in optB88-vdW and 1.76 (52%) in RPBE. Every one was too far uphill in every method, so the methods' spread doesn't show this error. VASP repeated three of them in all but RPBE, and was a further 0.05 to 0.36 eV uphill (2% to 13% of the error). In rev-vdW-DF2, 93 differences between them of over 0.3 eV (5.1 on average) were 15% off, and 95% had the right sign. So rev-vdW-DF2 missed our pass mark (0.5 eV and 15%). For 3 that burn two precursors' ligands, the mean absolute error was 5.53 eV (8.9% of the mean size) in rev-vdW-DF2, 4.46 (7.1%) in r²SCAN+rVV10, 5.67 (9.1%) in optB88-vdW and 4.88 (7.8%) in RPBE. So rev-vdW-DF2 missed our pass mark (the same).", "Against 15 barriers of small molecules on Ru, Rh, Ir and NiAl, derived from measurements (three are those of functionals that match molecular beams, one of them RPBE), the mean absolute error was 0.41 eV (46% of the mean size) in rev-vdW-DF2, 0.50 (55%) in r²SCAN+rVV10, 0.35 (39%) in optB88-vdW and 0.16 (18%) in RPBE. On average rev-vdW-DF2 put the 7 from the gas 0.56 eV (77%) too low, the 5 splittings on the surface 0.29 eV (31%) too low and the 3 recombinations 0.28 eV (22%) too high. In rev-vdW-DF2, 29 differences between them of over 0.2 eV (0.87 on average) were 58% off, and 86% had the right sign. So rev-vdW-DF2 missed our pass mark (0.2 eV and 25%, with differences under 50% off and 85% right in sign). RPBE met it. Trends between faces are barely tested. No measured case had a halogen, a precursor or a large ligand, or was on Mo or a silicide.", "Against 9 binding energies of H, O and small molecules on Ru, Rh and Ir, derived from measurements, the mean absolute error was 0.33 eV (29% of the mean size) in rev-vdW-DF2, 0.49 (43%) in r²SCAN+rVV10, 0.33 (29%) in optB88-vdW and 0.29 (25%) in RPBE. In rev-vdW-DF2, all of them were too strong. RPBE's error is mostly that of NH₃ and two alkanes, which it binds too weakly or not at all. In rev-vdW-DF2, 7 differences between them of over 0.2 eV (0.61 on average) were 25% off, and 100% had the right sign. So rev-vdW-DF2 missed our pass mark (0.2 eV and 25%, with differences under 50% off and 85% right in sign). Trends between faces are barely tested. No measured case had a halogen, a precursor or a large ligand, or was on Mo or a compound."], "this_network": {"fragments": 64, "steps": {"with a saddle": 99, "with no saddle on their lowest proposed path": 2, "with an estimated top": 3}, "layers": 18}, "how_steps_are_given": "Each functional's list is the reaction energy and the barrier (electronic, in eV), and log10 of the rate constant per second at 200, 300 and 400 °C. All are for the bare face, and count from reactants that lie apart, so crowding changes them. A rate is the constant times each reactant's coverage, and a landing's is for one site at its dose's pressure. The bonds and the prefactor are rev-vdW-DF2's, and the prefactor goes with the electronic barrier at 300 °C. The lists of fastest steps rank only scissions, chosen transfers and desorption, and not additions or most other reverse steps, which may be faster.", "cycle": {"simulation": "rev-vdW-DF2's at 375 °C", "outcome": "self-limited growth", "its last cycle's balance for each Ir atom, to two figures, without traces but with side reactions, which an endless supply of gas can make huge": "Ir(C2H4)2(acac)(g) + 9.6 NH3(g) → Ir(s) + 0.081 Hacac(g) + 0.89 C2H4(g) + 0.46 C2H2(g) + 4.1 HCN(g) + 1.8 CO(g) + 17 H2(g) + 2.8 N2(g)", "route": "One closed route along that cycle's net flows, for one unit of Ir. Others run beside it, so its net reaction needn't be the balance. On balance this route takes up no H2.", "net": {"reaction": "Ir(C2H4)2(acac)(g) + 3 NH3(g) → Ir(s) + 2 C2H4(g) + 3 HCN(g) + 2 CO(g) + 13/2 H2(g)", "electronic energy, and free energy at 200, 300 and 400 °C with each gas at 1 bar, in eV": {"rev-vdW-DF2": [9.33, 1.24, -0.08, -1.42], "r²SCAN+rVV10": [10.5, 2.42, 1.09, -0.25], "optB88-vdW": [8.94, 0.85, -0.47, -1.81], "RPBE": [8.22, 0.13, -1.2, -2.53]}, "agreement": "The functionals disagree on the sign at 300 °C, where they differ by up to 2.29 eV, or 323% of its mean size.", "by_other_methods": {"about": "Enthalpy at 298 K, partly from measurement. The gases and the solid's free atoms are in each method, in Gaussians, with rev-vdW-DF2's vibrations. The atoms condense by their elements' measured enthalpies of sublimation (CRC Handbook, 2000), and a compound forms from its elements in rev-vdW-DF2. It has no spin–orbit coupling, whose lowering of a heavy atom would put deposition further downhill. No rate or simulation uses it. Against the tabulated enthalpies of 12 reductions of gaseous halides and oxides by H₂, the mean absolute error was 0.46 eV (20% of the mean size) in ωB97M-V, 0.55 (23%) in ωB97M(2) and 0.35 (15%) in CCSD(T). So ωB97M-V missed our pass mark (0.5 eV and 15%). On the 26 reactions by which the slabs' methods were checked, the mean absolute error was 0.72 eV (21% of the mean size) in ωB97M-V, 0.85 (25%) in ωB97M(2) and 0.32 (9.4%) in CCSD(T). On the 3 that burn ligands, the mean absolute error was 1.68 eV (2.7% of the mean size) in ωB97M-V, 1.68 (2.7%) in ωB97M(2) and 0.32 (2.1%) in CCSD(T) (on the 1 that gave a value). No scored case had Rh or Ir.", "enthalpy_at_25_°C_eV": {"CCSD(T)": 6.88, "ωB97M-V": 7.28, "ωB97M(2)": 7.64}}}, "doses": [{"dose": "Ir(C2H4)2(acac)", "sum": "Ir(C2H4)2(acac)(g) → Ir(s) + 2 C2H4(g) + 2 CO(g) + 5/2 H2(g) + 2 CH* + C*", "steps": [{"step": "Ir(C2H4)2(acac)(g) → Ir(C2H4)2(acac)*", "rev-vdW-DF2": [-2.49, 0.0, 3.6, 3.6, 3.6], "r²SCAN+rVV10": [-3.06, 0.0, 3.6, 3.6, 3.6], "optB88-vdW": [-2.48, 0.0, 3.6, 3.6, 3.6], "RPBE": [0.33, 0.33, -7.3, -6.5, -6.0]}, {"step": "Ir(C2H4)2(acac)* → Ir(CH3C(O)CC(CH3)O)(C2H4)2* + H*", "rev-vdW-DF2": [-0.61, 0.67, 8.8, 9.7, 10.4], "r²SCAN+rVV10": [-0.7, 0.67, 8.8, 9.7, 10.4], "optB88-vdW": [-0.52, 0.78, 7.6, 8.8, 9.6], "RPBE": [-0.67, 0.61, 9.4, 10.3, 10.9], "bonds_at_the_saddle": "C–H 1.59 Å", "log10_prefactor": 15.6}, {"step": "Ir(CH3C(O)CC(CH3)O)(C2H4)2* → Ir(C2H4)2* + CH3C(O)CC(CH3)O*", "note": "Its lowest proposed path had no saddle. Any further barrier is the height of a pose on that path over the lowest one.", "rev-vdW-DF2": [-0.29, 0.11, 11.4, 11.6, 11.8], "r²SCAN+rVV10": [-0.39, 0.14, 11.2, 11.4, 11.6], "optB88-vdW": [-0.26, 0.06, 11.9, 12.0, 12.1], "RPBE": [-0.54, 0.1, 11.6, 11.7, 11.9], "log10_prefactor": 12.6}, {"step": "CH3C(O)CC(CH3)O* → CH3C(C)O* + CH3CO*", "rev-vdW-DF2": [-0.19, 0.73, 5.0, 6.3, 7.1], "r²SCAN+rVV10": [-0.17, 0.74, 4.9, 6.2, 7.1], "optB88-vdW": [-0.17, 0.83, 4.0, 5.4, 6.4], "RPBE": [-0.48, 0.88, 3.5, 5.0, 6.0], "bonds_at_the_saddle": "C–C 1.90 Å", "log10_prefactor": 12.7}, {"step": "Ir(C2H4)2* → Ir(C2H4)* + C2H4*", "rev-vdW-DF2": [-0.24, 0.26, 10.0, 10.4, 10.7], "r²SCAN+rVV10": [-0.21, 0.28, 9.7, 10.2, 10.5], "optB88-vdW": [-0.24, 0.27, 9.8, 10.3, 10.6], "RPBE": [-0.31, 0.32, 9.4, 9.9, 10.2], "bonds_at_the_saddle": "Ir–C 2.86 Å", "log10_prefactor": 12.7}, {"step": "CH3C(C)O* → CH3CO* + C*", "rev-vdW-DF2": [-0.16, 0.63, 5.1, 6.3, 7.0], "r²SCAN+rVV10": [-0.36, 0.52, 6.3, 7.2, 7.8], "optB88-vdW": [-0.11, 0.71, 4.3, 5.6, 6.5], "RPBE": [0.12, 0.95, 1.7, 3.4, 4.6], "bonds_at_the_saddle": "C–C 1.96 Å", "log10_prefactor": 11.8}, {"step": "Ir(C2H4)* → Ir* + C2H4*", "rev-vdW-DF2": [0.68, 1.09, 0.6, 2.5, 3.9], "r²SCAN+rVV10": [0.74, 1.11, 0.4, 2.4, 3.8], "optB88-vdW": [0.67, 1.12, 0.3, 2.3, 3.7], "RPBE": [1.04, 1.48, -3.6, -0.9, 1.0], "bonds_at_the_saddle": "Ir–C 2.36 Å", "log10_prefactor": 12.1}, {"step": "CH3CO* → CH2CO* + H*", "times": "2", "rev-vdW-DF2": [0.23, 0.95, 3.2, 4.7, 5.8], "r²SCAN+rVV10": [0.11, 0.88, 3.9, 5.4, 6.4], "optB88-vdW": [0.33, 1.08, 1.8, 3.5, 4.8], "RPBE": [0.49, 1.19, 0.6, 2.6, 4.0], "bonds_at_the_saddle": "C–H 1.48 Å", "log10_prefactor": 13.1}, {"step": "CH2CO* → CHCO* + H*", "times": "2", "rev-vdW-DF2": [-0.23, 0.38, 10.8, 11.3, 11.7], "r²SCAN+rVV10": [-0.17, 0.45, 10.1, 10.7, 11.2], "optB88-vdW": [-0.22, 0.42, 10.3, 10.9, 11.4], "RPBE": [-0.35, 0.26, 12.1, 12.4, 12.6], "bonds_at_the_saddle": "C–H 1.43 Å", "log10_prefactor": 14.7}, {"step": "CHCO* → CO* + CH*", "times": "2", "rev-vdW-DF2": [-1.31, 0.41, 9.4, 10.1, 10.6], "r²SCAN+rVV10": [-1.49, 0.37, 9.9, 10.5, 10.9], "optB88-vdW": [-1.3, 0.44, 9.2, 9.9, 10.4], "RPBE": [-1.37, 0.39, 9.6, 10.3, 10.8], "bonds_at_the_saddle": "C–C 1.66 Å", "log10_prefactor": 13.7}, {"step": "C2H4* → C2H4(g)", "times": "2", "rev-vdW-DF2": [1.39, 1.39, 2.7, 5.1, 6.8], "r²SCAN+rVV10": [1.6, 1.6, 0.4, 3.2, 5.2], "optB88-vdW": [1.35, 1.35, 3.1, 5.5, 7.1], "RPBE": [0.61, 0.61, 11.0, 12.0, 12.7], "log10_prefactor": 17.3}, {"step": "CO* → CO(g)", "times": "2", "rev-vdW-DF2": [2.18, 2.18, -6.5, -2.7, 0.0], "r²SCAN+rVV10": [2.43, 2.43, -9.2, -4.8, -1.8], "optB88-vdW": [2.13, 2.13, -6.0, -2.3, 0.4], "RPBE": [1.8, 1.8, -2.5, 0.7, 2.9], "log10_prefactor": 16.5}, {"step": "2 H* → H2*", "times": "5/2", "rev-vdW-DF2": [0.96, 1.01, 4.0, 6.0, 7.3], "r²SCAN+rVV10": [1.18, 1.19, 2.2, 4.4, 6.0], "optB88-vdW": [0.88, 0.95, 4.7, 6.5, 7.8], "RPBE": [0.77, 0.93, 4.9, 6.7, 7.9], "bonds_at_the_saddle": "H–H 0.76 Å", "log10_prefactor": 14.9}, {"step": "H2* → H2(g)", "times": "5/2", "rev-vdW-DF2": [0.05, 0.05, 11.1, 11.0, 11.0], "r²SCAN+rVV10": [0.06, 0.06, 11.0, 10.9, 10.9], "optB88-vdW": [0.06, 0.06, 11.0, 10.9, 10.9], "RPBE": [-0.02, 0.0, 11.8, 11.6, 11.5], "log10_prefactor": 11.4}, {"step": "Ir* → Ir(s)", "reaction_energy_eV": {"rev-vdW-DF2": -1.83, "r²SCAN+rVV10": -1.93, "optB88-vdW": -1.73, "RPBE": -1.72}}]}, {"dose": "NH3", "sum": "3 NH3(g) + 2 CH* + C* → 3 HCN(g) + 4 H2(g)", "steps": [{"step": "NH3(g) → NH3*", "times": "3", "rev-vdW-DF2": [-1.3, 0.0, 5.3, 5.2, 5.2], "r²SCAN+rVV10": [-1.48, 0.0, 5.3, 5.2, 5.2], "optB88-vdW": [-1.28, 0.0, 5.3, 5.2, 5.2], "RPBE": [-0.74, 0.0, 5.3, 5.2, 5.2]}, {"step": "NH3* → NH2* + H*", "times": "3", "rev-vdW-DF2": [0.3, 1.32, 0.7, 2.7, 4.2], "r²SCAN+rVV10": [0.25, 1.41, -0.3, 2.0, 3.6], "optB88-vdW": [0.33, 1.33, 0.5, 2.6, 4.1], "RPBE": [0.44, 1.38, 0.0, 2.2, 3.8], "bonds_at_the_saddle": "N–H 1.66 Å", "log10_prefactor": 14.3}, {"step": "NH2* → NH* + H*", "times": "3", "rev-vdW-DF2": [-0.21, 1.04, 3.8, 5.5, 6.6], "r²SCAN+rVV10": [-0.25, 1.05, 3.7, 5.4, 6.6], "optB88-vdW": [-0.19, 1.1, 3.2, 5.0, 6.2], "RPBE": [-0.15, 1.13, 2.9, 4.7, 6.0], "bonds_at_the_saddle": "N–H 1.36 Å", "log10_prefactor": 14.6}, {"step": "CH* → C* + H*", "times": "2", "rev-vdW-DF2": [0.47, 1.1, 2.6, 4.5, 5.8], "r²SCAN+rVV10": [0.37, 1.05, 3.2, 4.9, 6.2], "optB88-vdW": [0.5, 1.17, 1.9, 3.9, 5.3], "RPBE": [0.54, 1.17, 1.9, 3.9, 5.3], "bonds_at_the_saddle": "C–H 1.53 Å", "log10_prefactor": 14.2}, {"step": "NH* → H* + N*", "times": "3", "rev-vdW-DF2": [0.21, 1.19, 2.1, 4.1, 5.5], "r²SCAN+rVV10": [0.14, 1.21, 2.0, 4.0, 5.4], "optB88-vdW": [0.23, 1.24, 1.6, 3.7, 5.1], "RPBE": [0.23, 1.2, 2.1, 4.1, 5.5], "bonds_at_the_saddle": "N–H 1.41 Å", "log10_prefactor": 14.6}, {"step": "C* + N* → CN*", "times": "3", "rev-vdW-DF2": [0.52, 2.03, -7.8, -4.0, -1.4], "r²SCAN+rVV10": [0.6, 2.18, -9.3, -5.3, -2.5], "optB88-vdW": [0.37, 2.03, -7.7, -4.0, -1.4], "RPBE": [0.28, 1.96, -7.0, -3.4, -0.8], "bonds_at_the_saddle": "C–N 1.79 Å", "log10_prefactor": 13.8}, {"step": "CN* + H* → HCN*", "times": "3", "rev-vdW-DF2": [-0.1, 0.95, 2.7, 4.4, 5.6], "r²SCAN+rVV10": [0.01, 1.07, 1.4, 3.3, 4.7], "optB88-vdW": [-0.05, 1.04, 1.8, 3.6, 4.9], "RPBE": [-0.02, 1.02, 2.0, 3.8, 5.1], "bonds_at_the_saddle": "C–H 1.32 Å", "log10_prefactor": 12.8}, {"step": "HCN* → HCN(g)", "times": "3", "rev-vdW-DF2": [1.42, 1.42, 2.4, 5.0, 6.7], "r²SCAN+rVV10": [1.67, 1.67, -0.2, 2.8, 4.9], "optB88-vdW": [1.27, 1.27, 3.9, 6.2, 7.8], "RPBE": [0.67, 0.67, 10.3, 11.5, 12.3], "log10_prefactor": 17.4}, {"step": "2 H* → H2*", "times": "4", "values": "as above"}, {"step": "H2* → H2(g)", "times": "4", "values": "as above"}]}]}, "competing_reactions": {"fastest_steps_of_each_reactant_and_ligand": {"Ir(C2H4)2(acac)*": [{"step": "Ir(C2H4)2(acac)* + H* → Ir(C2H4)2* + Hacac*", "note": "Its top isn't a converged saddle, but is held where a learned potential's was.", "rev-vdW-DF2": [-0.41, 0.37, 10.7, 11.3, 11.7], "r²SCAN+rVV10": [-0.48, 0.55, 8.8, 9.7, 10.4], "optB88-vdW": [-0.3, 0.38, 10.6, 11.2, 11.6], "RPBE": [-0.61, 0.12, 13.0, 13.1, 13.1], "log10_prefactor": 14.6}, {"step": "Ir(C2H4)2(acac)* → Ir(CH3C(O)CC(CH3)O)(C2H4)2* + H*", "values": "as above"}, {"step": "Ir(C2H4)2(acac)* → Ir(C2H4)2* + acac*", "note": "Its top is the highest of several saddles.", "rev-vdW-DF2": [-0.51, 0.44, 8.9, 9.6, 10.2], "r²SCAN+rVV10": [-0.61, 0.47, 8.6, 9.4, 10.0], "optB88-vdW": [-0.42, 0.46, 8.7, 9.5, 10.1], "RPBE": [-0.75, 0.32, 10.2, 10.7, 11.1], "bonds_at_the_saddle": "Ir–O 2.61 Å", "log10_prefactor": 13.5}, {"step": "Ir(C2H4)2(acac)* → Ir(C2H4)2(acac)(g)", "rev-vdW-DF2": [2.49, 2.49, -6.1, -1.5, 1.6], "r²SCAN+rVV10": [3.06, 3.06, -12.2, -6.6, -2.6], "optB88-vdW": [2.48, 2.48, -6.0, -1.5, 1.7], "RPBE": [-0.33, 0.0, 13.0, 13.1, 13.1], "log10_prefactor": 20.3}], "NH3*": [{"step": "NH3* → NH3(g)", "rev-vdW-DF2": [1.3, 1.3, 2.8, 4.9, 6.5], "r²SCAN+rVV10": [1.48, 1.48, 0.9, 3.4, 5.2], "optB88-vdW": [1.28, 1.28, 3.1, 5.2, 6.7], "RPBE": [0.74, 0.74, 8.8, 9.9, 10.7], "log10_prefactor": 16.4}, {"step": "NH3* + O* → NH2* + OH*", "rev-vdW-DF2": [0.56, 1.03, 2.9, 4.5, 5.7], "r²SCAN+rVV10": [0.54, 1.13, 1.8, 3.6, 4.9], "optB88-vdW": [0.59, 1.02, 3.0, 4.6, 5.8], "RPBE": [0.64, 0.96, 3.6, 5.1, 6.2], "bonds_at_the_saddle": "N–H 1.41 Å, H–O 1.12 Å", "log10_prefactor": 13.6}, {"step": "NH3* + NH* → 2 NH2*", "rev-vdW-DF2": [0.52, 1.02, 2.5, 4.2, 5.4], "r²SCAN+rVV10": [0.5, 1.08, 2.0, 3.7, 5.0], "optB88-vdW": [0.53, 1.02, 2.5, 4.2, 5.4], "RPBE": [0.59, 1.04, 2.4, 4.1, 5.3], "bonds_at_the_saddle": "N–H 1.23 Å, H–N 1.35 Å", "log10_prefactor": 13.2}, {"step": "NH3* → NH2* + H*", "values": "as above"}], "H2*": [{"step": "H2* → H2(g)", "values": "as above"}, {"step": "H2* → 2 H*", "rev-vdW-DF2": [-0.96, 0.06, 10.7, 10.8, 10.9], "r²SCAN+rVV10": [-1.18, 0.0, 11.3, 11.3, 11.3], "optB88-vdW": [-0.88, 0.07, 10.6, 10.7, 10.8], "RPBE": [-0.77, 0.16, 9.6, 9.9, 10.1], "bonds_at_the_saddle": "H–H 0.76 Å", "log10_prefactor": 11.3}], "C2H4*": [{"step": "C2H4* → CH2CH* + H*", "rev-vdW-DF2": [-0.17, 0.28, 10.9, 11.2, 11.4], "r²SCAN+rVV10": [-0.25, 0.2, 11.7, 11.8, 12.0], "optB88-vdW": [-0.08, 0.4, 9.6, 10.1, 10.5], "RPBE": [-0.06, 0.39, 9.7, 10.2, 10.6], "bonds_at_the_saddle": "C–H 1.48 Å", "log10_prefactor": 13.6}, {"step": "C2H4* → C2H4(g)", "values": "as above"}, {"step": "C2H4* → 2 CH2*", "rev-vdW-DF2": [0.34, 1.45, -1.7, 0.9, 2.8], "r²SCAN+rVV10": [0.27, 1.45, -1.7, 0.9, 2.8], "optB88-vdW": [0.41, 1.52, -2.4, 0.4, 2.3], "RPBE": [0.42, 1.54, -2.6, 0.2, 2.1], "bonds_at_the_saddle": "C–C 2.07 Å", "log10_prefactor": 13.7}], "acac*": [{"step": "acac* → CH3C(O)CC(CH3)O* + H*", "rev-vdW-DF2": [-0.39, 0.5, 9.4, 10.2, 10.7], "r²SCAN+rVV10": [-0.48, 0.52, 9.2, 10.0, 10.5], "optB88-vdW": [-0.36, 0.51, 9.2, 10.0, 10.6], "RPBE": [-0.46, 0.32, 11.2, 11.7, 12.0], "bonds_at_the_saddle": "C–H 1.48 Å", "log10_prefactor": 14.5}, {"step": "acac* → CH3C(CH)O* + CH3CO*", "rev-vdW-DF2": [-0.71, 0.39, 9.1, 9.8, 10.3], "r²SCAN+rVV10": [-0.8, 0.41, 9.0, 9.7, 10.2], "optB88-vdW": [-0.7, 0.37, 9.3, 10.0, 10.4], "RPBE": [-0.94, 0.36, 9.5, 10.1, 10.6], "bonds_at_the_saddle": "C–C 2.10 Å", "log10_prefactor": 13.2}, {"step": "acac* + NH3* → Hacac* + NH2*", "rev-vdW-DF2": [0.41, 1.02, 1.4, 3.2, 4.4], "r²SCAN+rVV10": [0.37, 1.02, 1.4, 3.2, 4.4], "optB88-vdW": [0.45, 1.04, 1.2, 3.0, 4.2], "RPBE": [0.58, 1.31, -1.7, 0.6, 2.2], "bonds_at_the_saddle": "N–H 2.09 Å, O–H 1.01 Å", "log10_prefactor": 12.1}]}, "the_precursor_alone": {"about": "One dose and purge of the precursor on the clean face at 400 °C, in rev-vdW-DF2's simulation.", "gases_given_off_less_taken_up_per_nm2": {"H2(g)": 7.9, "CO(g)": 3.4, "Ir(C2H4)2(acac)(g)": -1.8, "C2H4(g)": 1.7, "C2H2(g)": 1.2, "Hacac(g)": 0.11, "CH2CO(g)": 0.0063}, "left_on_each_nm2": {"C*": 3.2, "CH*": 1.2, "C2*": 0.9, "CHC*": 0.27}, "one_of_its_routes": "Ir(C2H4)2(acac)(g) → Ir(s) + 2 C2H4(g) + 2 CO(g) + 5/2 H2(g) + 2 CH* + C*", "steps": [{"step": "Ir(C2H4)2(acac)(g) → Ir(C2H4)2(acac)*", "values": "as above"}, {"step": "Ir(C2H4)2(acac)* → Ir(CH3C(O)CC(CH3)O)(C2H4)2* + H*", "values": "as above"}, {"step": "Ir(CH3C(O)CC(CH3)O)(C2H4)2* → Ir(C2H4)2* + CH3C(O)CC(CH3)O*", "values": "as above"}, {"step": "CH3C(O)CC(CH3)O* → CH3C(C)O* + CH3CO*", "values": "as above"}, {"step": "Ir(C2H4)2* → Ir(C2H4)* + C2H4*", "values": "as above"}, {"step": "CH3C(C)O* → CH3CO* + C*", "values": "as above"}, {"step": "Ir(C2H4)* → Ir* + C2H4*", "values": "as above"}, {"step": "CH3CO* → CH2CO* + H*", "times": "2", "values": "as above"}, {"step": "CH2CO* → CHCO* + H*", "times": "2", "values": "as above"}, {"step": "CHCO* → CO* + CH*", "times": "2", "values": "as above"}, {"step": "C2H4* → C2H4(g)", "times": "2", "values": "as above"}, {"step": "CO* → CO(g)", "times": "2", "values": "as above"}, {"step": "2 H* → H2*", "times": "5/2", "values": "as above"}, {"step": "H2* → H2(g)", "times": "5/2", "values": "as above"}, {"step": "Ir* → Ir(s)", "values": "as above"}]}, "by_thermodynamics": {"about": "Each reactant's most favourable overall reaction by itself or with the film, whatever its rate, among the calculated solids and this network's gases, by rev-vdW-DF2's free energy at 300 °C.", "Ir(C2H4)2(acac)": {"reaction": "Ir(C2H4)2(acac)(g) → Ir(s) + 17/4 C(s) + CO2(g) + 15/4 CH4(g)", "electronic energy, and free energy at 200, 300 and 400 °C with each gas at 1 bar, in eV": {"rev-vdW-DF2": [-4.35, -6.82, -7.28, -7.73], "r²SCAN+rVV10": [-4.37, -6.84, -7.31, -7.76], "optB88-vdW": [-4.28, -6.75, -7.21, -7.66], "RPBE": [-4.21, -6.68, -7.14, -7.59]}, "agreement": "The functionals agree on the sign at 300 °C, where they differ by up to 0.17 eV, or 2% of its mean size."}, "NH3": {"reaction": "NH3(g) → 3/2 H2(g) + 1/2 N2(g)", "electronic energy, and free energy at 200, 300 and 400 °C with each gas at 1 bar, in eV": {"rev-vdW-DF2": [0.84, -0.01, -0.12, -0.24], "r²SCAN+rVV10": [0.99, 0.14, 0.03, -0.09], "optB88-vdW": [0.77, -0.08, -0.19, -0.31], "RPBE": [0.8, -0.05, -0.16, -0.28]}, "agreement": "The functionals disagree on the sign at 300 °C, where they differ by up to 0.22 eV, or 176% of its mean size."}, "H2": "none"}, "decomposition_in_the_gas": {"method": "Single points in Gaussian bases in our DFT code, on PBE0-D3(BJ) structures, for the single steps that a search with the learned potential OrbMol-v2 found likeliest. Saddles have transition-state theory's rates, and bonds that break without one a ceiling, from rejoining at every collision. The rates are for 10 Pa of the vapour in 100 Pa of N2, and are forward ones alone, so less is lost where the products rejoin. Surfaces, chains and routes of several steps aren't counted, and can be far faster. Against 5 measured rates of silanes' and aluminium alkyls' eliminations at high pressure, the rates were off by a mean factor of 18.1 in ωB97M-V, 19.8 in PBE0-D3(BJ) and 86.0 in r²SCAN-D4. As free-energy barriers, in ωB97M-V, 8 differences between them of over 0.2 eV (0.68 on average) were 29% off, and 100% had the right sign. So ωB97M-V missed our pass mark (tenfold, with differences under 50% off and 85% right in sign). No transition metal's rate was checked, nor the slowing at low pressure. These rates aren't in the simulation.", "Ir(C2H4)2(acac)": {"no_result": "It isn't given here."}, "NH3": {"fastest_at_400_°C": "NH3 → NH2 + H", "log10 of a ceiling on the calculated channels' forward rate per second at 200, 300 and 400 °C": {"ωB97M-V": [-38.2, -29.6, -23.6], "PBE0-D3(BJ)": [-36.8, -28.6, -22.7], "r²SCAN-D4": [-36.3, -28.1, -22.3], "ωB97M(2)": [-38.4, -29.8, -23.8], "CCSD(T)": [-37.9, -29.4, -23.5]}}, "H2": {"fastest_at_400_°C": "H2 → 2 H", "log10 of a ceiling on the calculated channels' forward rate per second at 200, 300 and 400 °C": {"ωB97M-V": [-39.8, -31.6, -25.8], "PBE0-D3(BJ)": [-38.0, -30.1, -24.5], "r²SCAN-D4": [-39.4, -31.3, -25.6], "ωB97M(2)": [-39.8, -31.6, -25.8], "CCSD(T)": [-40.2, -31.9, -26.1]}}}}, "simulated_growth": {"about": "Simulated every 25 °C. Growth is the metal's atoms a nm² in the last cycle, and counts from 0.15. It's unlimited, as in chemical vapour deposition, if it's over 30 or if a dose of the precursor by itself still deposits over a quarter as much after 200 to 1,900 s of it, on the shared steps, which lack any traps or routes that this cycle's add. That deposit may then still be changing, by tenfold or more. What one reactant deposits otherwise is named at about that share, and etching is a net loss of the metal. Such rates assume an endless supply of gas. Self-limited growth needn't be saturated, since the cycle may clear the residues that stop a reactant by itself. A window is where growth is self-limited, the metal's share of the deposit is within 9 at.% of the film's, the precursor doesn't go on depositing with its residues, and no foreign solid is named. One is named only if it's favoured at the end of every dose (in unlimited growth, of the precursor's), among the elements and the incomplete set of compounds, nearly all binary, that were calculated. The face also has to hold over one atom a nm² of each of its foreign elements, even if only in whole ligands, so a solid may be favoured within a window too. Of several, the one that gains most for each of its atoms is named, though another may be more stable. Wherever growth passed those tests as self-limited, up to five cycles were also run with the precursor's dose 100 times as long, and likewise with that of any co-reactant with Al or Zn. The precursor's part of a deposit is its metal, and that co-reactant's is all the rest. Unless that part was then under 4.5 atoms a nm², or under 7.5 times the usual growth, whole runs followed with the dose 10 and 100 times as long, and one that swings gives its mean. A rise from one length to the next is steep if each usual dose's length adds over 0.15 atoms a nm², and over a quarter of the usual growth. Growth doesn't count as self-limited where that part passes 45 atoms a nm² (80 for the precursor on a metal, with a co-reactant of Si or B, or with one of Al or Zn where the precursor alone deposits under 0.15) with or after a steep rise, even if it then levels off. Where the hundredfold dose gave under 45, but over 13.5 and over 22.5 times the usual growth, a dose 1,000 times as long was run too, which counts only if its own rise is steep. All those runs start from the clean face, which a longer dose can poison sooner, so a rise can be missed. The amounts are given up to 400 °C, and not for the further runs. All four functionals put every checked deposition from a halide, a carbonyl or RuO4 too far uphill, by about half of its enthalpy's mean size, so a lack of growth, or etching, may be false even where they agree.", "doubt": "The precursor's carbon has no sink in the model's main runs, so any that stays shuts the face, and limits the growth by assumption. A lack of deposition by the precursor alone, or a window's upper end, is therefore no sign that it's stable. In the other limit, if its carbon can also become graphite with no barrier, which may be too easy, the precursor alone first goes on depositing at 150 °C in rev-vdW-DF2. Only bare C atoms and chains become graphite, so any other fragments can jam the face, and delay that by over 100 K. Whether rev-vdW-DF2 has a window rests on which adsorbates are assumed to crowd each other.", "rev-vdW-DF2": {"outcomes": {"50 °C": "no growth of Ir", "75 to 100 °C": "no growth of Ir, with solid C favoured", "125 °C": "no growth of Ir", "150 to 300 °C": "self-limited growth, with solid C favoured", "325 to 400 °C": "self-limited growth", "425 to 650 °C": "unlimited growth, with solid C favoured"}, "°C": [100, 150, 200, 250, 300, 350, 400], "Ir in a cycle": [0.028, 0.44, 1.4, 1.5, 1.4, 1.8, 1.8], "Ir from the precursor alone, with no sink for its carbon": [0.024, 0, 0, 0, 0.037, 0.18, 0.4], "Ir from the precursor alone, if its residues can form solids, and its carbon graphite, with no barrier": [0.028, 0.17, 2.0, 25, 220, 1400, 6400], "atoms a nm² in a cycle with longer doses of Ir(C2H4)2(acac)": {"375 °C": {"times as long": [1, 10, 100], "Ir": [1.8, 3.6, 21]}, "400 °C": {"times as long": [1, 10, 100], "Ir": [1.8, 4.7, 33]}}, "still_changing_in_the_last_cycle": "100 °C", "earlier_cycles_that_did_grow_where_the_last_doesn't,_if_ten_or_more": {"100 °C": 23, "125 °C": 22}, "C left in broken ligands by its first dose": [9.4, 9.5, 10, 11, 9.8, 8.1, 6.7], "at_125_°C_where_the_cycles_give_no_growth": {"left_on_each_nm2": {"CO*": 7.8, "N*": 0.18, "Ir(C2H4)*": 0.064}, "most_limiting_step": "CO* → CO(g), in the dose and purge of NH3. Its barrier on the bare face is 2.18 eV. Made ten times faster both ways, it raises the growth a few cycles later from 0.12 to 0.38, the most of 30 tried that pile up no residue. Over the last 20 of 200 more cycles the mean growth is 0.47 with that haste, and 0.12 without."}}, "r²SCAN+rVV10": {"outcomes": {"50 to 100 °C": "no growth of Ir, with solid C favoured", "125 to 150 °C": "no growth of Ir", "175 to 400 °C": "self-limited growth", "425 to 650 °C": "unlimited growth, with solid C favoured"}, "°C": [100, 150, 200, 250, 300, 350, 400], "Ir in a cycle": [0.013, 0.097, 0.95, 1.4, 1.5, 1.7, 1.8], "Ir from the precursor alone, with no sink for its carbon": [0.016, 0, 0, 0, 0.021, 0.11, 0.4], "Ir from the precursor alone, if its residues can form solids, and its carbon graphite, with no barrier": [0.017, 0.031, 0.45, 4.9, 44, 300, 1600], "atoms a nm² in a cycle with longer doses of Ir(C2H4)2(acac)": {"375 °C": {"times as long": [1, 10, 100], "Ir": [1.7, 3.1, 16]}, "400 °C": {"times as long": [1, 10, 100], "Ir": [1.8, 4.5, 30]}}, "earlier_cycles_that_did_grow_where_the_last_doesn't,_if_ten_or_more": {"125 °C": 11, "150 °C": 11}, "C left in broken ligands by its first dose": [11, 11, 11, 9.8, 10, 9.6, 8.7], "at_150_°C_where_the_cycles_give_no_growth": {"left_on_each_nm2": {"CO*": 8.9, "H*": 0.64, "N*": 0.1, "NH3*": 0.084}, "most_limiting_step": "CO* → CO(g), in the dose and purge of NH3. Its barrier on the bare face is 2.43 eV. Made ten times faster both ways, it raises the growth a few cycles later from 0.097 to 0.28, the most of 28 tried that pile up no residue. Over the last 20 of 200 more cycles the mean growth is 0.31 with that haste, and 0.097 without."}}, "optB88-vdW": {"outcomes": {"50 to 100 °C": "no growth of Ir, with solid C favoured", "125 to 300 °C": "self-limited growth, with solid C favoured", "325 °C": "self-limited growth", "350 to 650 °C": "unlimited growth, with solid C favoured"}, "°C": [100, 150, 200, 250, 300, 350, 400], "Ir in a cycle": [0.039, 0.46, 1.9, 2.8, 2.3, 2.7, 3.7], "Ir from the precursor alone, with no sink for its carbon": [0.018, 0, 0, 0.006, 0.094, 0.7, 2.2], "Ir from the precursor alone, if its residues can form solids, and its carbon graphite, with no barrier": [0.018, 0.24, 2.7, 32, 280, 1700, 7500], "still_changing_in_the_last_cycle": "100 °C", "C left in broken ligands by its first dose": [9.1, 9.1, 13, 14, 14, 10, 5.5], "at_100_°C_where_the_cycles_give_no_growth": {"left_on_each_nm2": {"CO*": 7.2, "Ir(C2H4)*": 0.57, "NH*": 0.33}, "most_limiting_step": "CO* → CO(g), in the dose and purge of NH3. Its barrier on the bare face is 2.13 eV. Made ten times faster both ways, it raises the growth a few cycles later from 0.037 to 0.058, the most of 23 tried that pile up no residue. Over the last 20 of 200 more cycles the mean growth is 0.1 with that haste, and 0.033 without."}}, "RPBE": {"outcomes": {"50 to 650 °C": "no growth of Ir"}, "°C": [100, 150, 200, 250, 300, 350, 400], "Ir in a cycle": [0, 0, 0, 0, 0, 0, 0], "Ir from the precursor alone, with no sink for its carbon": [0, 0, 0, 0, 0, 0, 0], "Ir from the precursor alone, if its residues can form solids, and its carbon graphite, with no barrier": [0, 0, 0, 0, 0, 0, 0], "C left in broken ligands by its first dose": [0, 0, 0, 0, 0, 0, 0], "at_400_°C_where_the_cycles_give_no_growth": {"left_on_each_nm2": {}, "most_limiting_step": "Ir(C2H4)2(acac)* → Ir(C2H4)2* + acac*, in the dose and purge of Ir(C2H4)2(acac). Its barrier on the bare face is 0.32 eV. Made ten times faster both ways, it raises the growth a few cycles later from 4.4e-07 to 2.7e-06, the most of 33 tried that pile up no residue. Over the last 20 of 200 more cycles the mean growth is 2.7e-06 with that haste, and 4.4e-07 without."}}, "rev-vdW-DF2, if every adsorbate crowds every other": {"50 to 100 °C": "no growth of Ir, with solid C favoured", "125 to 350 °C": "self-limited growth, with solid C favoured", "375 to 650 °C": "unlimited growth, with solid C favoured"}}, "one_simulated_cycle": {"about": "Cycle 3 of rev-vdW-DF2's simulation at 375 °C, on each nm². Only the largest amounts are given.", "doses": [{"dose": "Ir(C2H4)2(acac)", "gases_given_off_less_taken_up": {"H2(g)": 7.3, "CO(g)": 3.3, "Ir(C2H4)2(acac)(g)": -1.8, "C2H4(g)": 1.6, "C2H2(g)": 0.83, "Hacac(g)": 0.14}, "left_after_its_purge": {"CH*": 2.6, "C*": 2.4, "C2*": 0.65, "CHC*": 0.47}}, {"dose": "NH3", "gases_given_off_less_taken_up": {"H2(g)": 31, "NH3(g)": -22, "HCN(g)": 7.3, "N2(g)": 5.0}, "left_after_its_purge": {"N*": 4.8}}, {"dose": "H2", "gases_given_off_less_taken_up": {"H2(g)": -7.2, "NH3(g)": 4.8}, "left_after_its_purge": {}}]}, "simulated_window_up_to_400_°C": {"rev-vdW-DF2": "325 to 400 °C", "r²SCAN+rVV10": "175 to 400 °C", "optB88-vdW": "325 °C", "RPBE": "none", "agreement": "The functionals disagree on whether there is one.", "rev-vdW-DF2, if every adsorbate crowds every other": "none", "what the precursor's own deposition leaves of each window if its carbon can also become graphite with no barrier": {"rev-vdW-DF2": "none", "r²SCAN+rVV10": "175 °C", "optB88-vdW": "none"}, "caveat": "Within rev-vdW-DF2's window, a long dose of the precursor by itself favours solid C. It might go on decomposing on that solid, which the model can't show, so a real window may end far lower.", "solids_within_a_cycle": "At 375 °C rev-vdW-DF2 favours solid C after Ir(C2H4)2(acac), by 1.11 eV an atom. The model keeps such atoms on top, for another dose to remove, so a real film may be less pure, or that solid.", "self-limited growth, without the window's other conditions": {"rev-vdW-DF2": "150 to 400 °C", "r²SCAN+rVV10": "175 to 400 °C", "optB88-vdW": "125 to 325 °C", "RPBE": "none"}}}